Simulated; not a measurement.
{"formula": "Na3Rh3TiS8", "space_group": "R-3m", "property": "Bader charges", "method": {"name": "r²SCAN, with Bader's analysis of the density", "program": "our DFT code", "known_error": "In our tests on over 100 crystals, our DFT code's and VASP's mean charges of an element differed by 0.01 e in the median, and by about 0.3 e at most, in perchlorates, where our DFT code's match a calculation with all the electrons."}, "notes": ["Sites are numbered by element in the order of the structure's list, and are given only where an element's atoms differ by 0.05 e or more.", "A Bader charge is not an oxidation state: in a salt it's usually smaller, and in an alloy it also counts how the atoms share the space.", "Our own script averages the atoms' charges, and gives any maximum of the density on a bond between two like atoms of a non-metal or metalloid to those atoms."], "values": {"mean_charges_e": {"Na": 0.86, "Rh": 0.65, "Ti": 1.91, "S": -0.81}, "charges_of_unlike_sites_e": {"S1": -0.71, "S2": -0.84}, "mean_basin_volumes_Å3": {"Na": 9.3, "Rh": 14.0, "Ti": 8.9, "S": 25.4}}, "structure": {"cell": {"a": 7.063, "c": 19.602}, "sites": [["Na", "9d", 0.5, 0, 0.5], ["Rh", "9e", 0.5, 0, 0], ["Ti", "3a", 0, 0, 0], ["S", "6c", 0, 0, 0.2709], ["S", "18h", 0.1636, 0.8364, 0.5999]], "relaxed_in": "r²SCAN", "starting_structure": "a calculated one from the Alexandria database"}, "ground_state": {"method": "r²SCAN", "program": "our DFT code", "energy_above_hull_meV_per_atom": 35, "magnetic_order": "none"}, "notes_on_the_results": {"notes": ["The remaining notes are on the crystal's structure and ground state.", "At its size, the gap in r²SCAN is typically 20 to 40% too narrow, by our tests, and can be under half the real one."]}, "run_times": {"this_property": ["Our DFT code, r²SCAN single point with Bader charges (15 atoms, 162 k-points): 51 s on 4 vCPUs (Intel Xeon)."]}}